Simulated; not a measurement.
{"material": "amorphous SiO₂/largely crystalline HfO₂ with an oxide layer of 75% Sr and 25% In", "family": "dipole layers between amorphous silica and largely crystalline hafnia", "design": {"dopant": "Sr", "codopant": "In", "share": 25}, "added_cations_1e14_per_cm2": {"In": 1.81, "Sr": 5.44}, "method": "Learned potentials made this structure. NEP89 quenched the two films, and PET-MAD relaxed them, and then, with every mass set to 25 u, melted the middle of the stack at 5000 K, held it at 3200 K for 4.5 ps, cooled it to 1400 K in 9 ps and then to 100 K, and relaxed it. r²SCAN at 500 eV (PAW, Γ point, dipole correction) then relaxed it for up to 12 steps, towards 0.12 eV/Å. Atoms tagged 0 stayed where the potentials put them, and those tagged 2 moved as one body. The undoped stacks' and crystalline oxides' values were calculated beforehand in the DFT code, with the same PAW files. A threshold shift is the vacuum step of a blank, which is the same stack with a layer of HfO₂, less this stack's.", "check_against_measurements": "This method missed its check: for six elements, differences between mean shifts were 0.32 V off, where 0.25 was allowed and predicting no change gives 0.44. That supports a large change's direction, and not its size. The other quantities are unchecked. No measured shift was compared for In. Measured with Sr alone, in other stacks: the most negative of five caps of unknown dose (Kirsch et al., Applied Physics Letters, 2008), whose shifts were 0.25 to 0.6 V in size (Sivasubramani et al., VLSI Symposium 2007).", "limits": "There is no silicon channel, gate metal or fixed charge, and the layer was put at the interface by hand. The potentials have no explicit long-range electrostatics. PET-MAD's energies favour large dipoles more than r²SCAN's do, so it probably exaggerates differences between layers. The slab's free faces can set its gap. The melt's height is fixed by an assumed volume for each oxide, which the added thickness mostly repeats.", "note": "This is one small glass. Its step scatters from glass to glass by 0.6 to 1.2 V, depending on the layer, so only the mean of many is a prediction. A state's shares are as the DFT code divides it among the atoms, and another division would give other shares.", "zero_of_the_shifts": "The blank only adds HfO₂ to HfO₂, which should shift nothing, yet its vacuum step lies 0.26 ± 0.05 V from that of the stack with no layer, for an unknown cause. So the zero of these shifts is unsure by about that much, and those from the blank were mostly more negative than the measured ones.", "threshold_shift_of_all_cells_V": {"mean": -1.067, "standard_error": 0.08, "cells": 127, "mean_from_the_stack_with_no_layer": -0.805}, "r2SCAN": {"vacuum_step_hafnia_less_silica_eV": 0.119, "slab_gap_eV": 3.259, "highest_filled_state_shares": {"O": 0.95, "Si": 0.0, "Hf": 0.05, "Sr": 0.0, "In": 0.0}, "lowest_empty_state_shares": {"O": 0.47, "Si": 0.01, "Hf": 0.15, "Sr": 0.02, "In": 0.35}, "threshold_shift_V": -0.853, "largest_force_left_eV_per_angstrom": 0.104, "dopants": {"In": {"effective_coordination_number": 5.46, "oxygen_bond_angstrom": 2.174, "share_of_its_oxygens_on_Si": 0.08, "share_of_its_oxygens_on_Hf": 1.0}, "Sr": {"effective_coordination_number": 5.31, "oxygen_bond_angstrom": 2.55, "share_of_its_oxygens_on_Si": 0.85, "share_of_its_oxygens_on_Hf": 0.31}}, "Si_O_Si_bridges": 39, "oxygens_on_one_Si": 18, "O_O_bonds": 0}, "structure_from_the_learned_potentials": {"cell_angstrom": [10.5, 10.5, 29.0], "elements": "O O Si O O O O O O O Si O O O Si Si O O Si Si O O Si Si O O Si O Si Si O Si Si Si Si Si O Si Si O Si O Si O O O O O Si O O O O O O Si O O O O O O O Si O O Si O O O O O O Hf Hf Hf O O O Hf O O O O O Hf O O O Hf Hf Hf O O O Hf O O O O O Hf O O O O O O O Hf O O O O Hf O Hf O O Hf Hf O O O Hf O O O O O Hf O Hf Hf Hf Hf O Hf O O O Hf O Hf O O Sr In Sr In Sr Sr O O O O O O Sr O Sr", "tags": "10100010110100101111011010000011100011111111101011110000100000100001011122112221211122111112122221211212212122121111121221112222222111121112222111111111111111111", "positions_angstrom": [[8.134, 8.97, 9.876], [10.096, 2.97, 6.049], [6.968, 9.35, 11.018], [10.276, 7.886, 8.172], [8.275, 9.634, 7.528], [0.673, 5.413, 7.29], [8.548, 5.525, 9.985], [6.567, 9.819, 5.383], [0.659, 5.924, 9.608], [4.3, 4.671, 12.787], [7.968, 6.648, 6.398], [5.132, 0.289, 12.978], [10.433, 0.871, 7.593], [6.603, 4.826, 8.39], [5.797, 4.208, 12.365], [10.237, 1.318, 6.038], [0.076, 2.998, 13.514], [6.249, 0.288, 10.565], [5.157, 1.096, 11.648], [3.165, 5.005, 11.672], [8.426, 7.992, 5.542], [3.698, 1.287, 10.871], [7.727, 1.518, 16.529], [3.906, 7.888, 7.948], [3.426, 8.658, 12.143], [9.047, 0.356, 5.414], [1.273, 0.52, 8.424], [5.052, 3.951, 6.568], [8.095, 9.594, 5.916], [8.754, 8.41, 8.48], [3.646, 6.372, 10.941], [4.217, 7.909, 10.997], [3.216, 2.418, 9.78], [2.573, 0.771, 5.884], [4.541, 2.48, 7.019], [5.128, 10.182, 6.049], [5.881, 8.174, 11.272], [0.282, 4.432, 12.786], [8.936, 9.589, 13.517], [9.571, 0.566, 13.798], [7.202, 4.565, 9.879], [6.936, 4.374, 13.444], [2.42, 0.122, 15.698], [3.036, 3.84, 10.523], [1.79, 5.059, 12.534], [2.347, 10.496, 7.32], [1.038, 5.777, 18.269], [4.578, 6.407, 7.799], [9.97, 4.781, 9.84], [10.3, 4.009, 11.217], [6.107, 5.018, 10.972], [7.684, 3.069, 10.187], [7.896, 7.128, 7.967], [5.435, 1.147, 6.731], [3.135, 2.264, 6.223], [9.962, 4.317, 7.011], [10.194, 8.68, 13.169], [4.354, 2.448, 8.625], [2.32, 7.533, 7.709], [6.473, 6.124, 6.04], [8.878, 5.3, 6.287], [1.109, 0.936, 5.203], [4.063, 8.454, 9.449], [0.96, 6.769, 8.184], [9.624, 3.639, 8.458], [4.681, 8.892, 6.934], [5.628, 5.337, 7.191], [1.859, 1.969, 9.018], [3.78, 10.468, 5.125], [7.927, 9.834, 12.219], [3.908, 0.323, 16.332], [0.804, 10.213, 9.7], [5.801, 5.604, 21.865], [7.056, 2.102, 23.446], [8.084, 2.13, 19.73], [2.876, 2.061, 19.898], [8.524, 5.606, 22.051], [5.802, 2.102, 21.864], [5.764, 0.353, 23.821], [7.614, 8.736, 16.589], [5.762, 7.359, 23.82], [7.869, 9.125, 14.656], [7.964, 2.39, 15.204], [2.338, 9.131, 15.061], [0.509, 3.854, 23.813], [9.64, 7.354, 22.339], [1.891, 1.142, 14.497], [8.737, 7.376, 20.171], [9.344, 3.954, 20.249], [2.479, 9.054, 19.816], [5.002, 0.168, 18.143], [7.058, 9.101, 23.446], [0.909, 8.876, 18.441], [3.276, 2.105, 22.06], [5.804, 9.099, 21.863], [9.638, 3.854, 22.338], [0.51, 0.354, 23.813], [6.636, 0.256, 16.701], [8.526, 9.103, 22.052], [3.939, 3.918, 20.325], [4.036, 0.242, 20.193], [4.388, 7.357, 22.351], [8.924, 5.334, 18.168], [8.205, 7.352, 23.869], [2.95, 3.854, 23.873], [1.72, 7.295, 20.279], [5.762, 3.856, 23.821], [10.482, 3.471, 16.348], [8.203, 3.854, 23.865], [1.801, 9.103, 23.446], [1.659, 3.595, 19.378], [0.508, 7.354, 23.813], [8.791, 9.269, 18.285], [6.845, 3.691, 20.049], [4.965, 7.269, 18.225], [9.827, 2.085, 18.679], [10.475, 3.988, 18.275], [0.552, 5.598, 21.857], [4.216, 7.308, 20.169], [1.802, 5.602, 23.445], [7.057, 5.604, 23.446], [1.184, 0.599, 16.725], [6.719, 0.605, 19.553], [3.732, 9.004, 18.208], [9.639, 0.355, 22.34], [3.274, 9.107, 22.06], [2.949, 0.355, 23.875], [3.274, 5.606, 22.059], [0.548, 2.102, 21.858], [8.205, 0.353, 23.868], [4.39, 0.355, 22.352], [9.19, 0.269, 20.268], [7.898, 5.434, 19.902], [10.419, 0.157, 18.31], [7.684, 9.353, 20.0], [4.39, 3.857, 22.349], [4.281, 2.116, 18.401], [0.047, 1.786, 15.199], [6.311, 8.796, 18.628], [0.551, 9.099, 21.858], [8.522, 2.103, 22.052], [1.803, 2.104, 23.445], [2.948, 7.354, 23.874], [2.54, 5.582, 19.725], [9.18, 0.708, 16.596], [6.365, 5.85, 18.645], [8.132, 2.299, 12.782], [5.286, 3.966, 18.682], [8.328, 4.901, 15.409], [10.083, 7.282, 18.362], [8.444, 1.209, 9.168], [0.648, 7.319, 14.799], [1.578, 0.532, 19.566], [9.178, 7.433, 16.413], [5.723, 2.6, 11.926], [3.813, 5.542, 18.114], [9.982, 5.503, 13.653], [7.34, 2.542, 17.76], [4.773, 8.984, 14.358], [5.904, 7.707, 16.349], [1.576, 10.196, 12.275]]}, "structure_after_r2SCAN": {"cell_angstrom": [10.5, 10.5, 29.0], "elements": "O O Si O O O O O O O Si O O O Si Si O O Si Si O O Si Si O O Si O Si Si O Si Si Si Si Si O Si Si O Si O Si O O O O O Si O O O O O O Si O O O O O O O Si O O Si O O O O O O Hf Hf Hf O O O Hf O O O O O Hf O O O Hf Hf Hf O O O Hf O O O O O Hf O O O O O O O Hf O O O O Hf O Hf O O Hf Hf O O O Hf O O O O O Hf O Hf Hf Hf Hf O Hf O O O Hf O Hf O O Sr In Sr In Sr Sr O O O O O O Sr O Sr", "tags": "10100010110100101111011010000011100011111111101011110000100000100001011122112221211122111112122221211212212122121111121221112222222111121112222111111111111111111", "positions_angstrom": [[8.158, 8.931, 9.872], [10.096, 2.97, 6.049], [6.968, 9.328, 10.973], [10.276, 7.886, 8.172], [8.275, 9.634, 7.528], [0.673, 5.413, 7.29], [8.565, 5.46, 10.003], [6.567, 9.819, 5.383], [0.664, 5.924, 9.601], [4.334, 4.545, 12.759], [7.968, 6.648, 6.398], [5.222, 0.065, 12.812], [10.433, 0.871, 7.593], [6.603, 4.826, 8.39], [5.837, 4.054, 12.365], [10.237, 1.318, 6.038], [0.418, 2.731, 13.261], [6.252, 0.222, 10.434], [5.187, 0.979, 11.556], [3.239, 4.934, 11.627], [8.426, 7.992, 5.542], [3.709, 1.175, 10.811], [8.046, 1.15, 16.262], [3.906, 7.888, 7.948], [3.465, 8.447, 12.127], [9.047, 0.356, 5.414], [1.273, 0.52, 8.424], [5.052, 3.951, 6.568], [8.095, 9.594, 5.916], [8.754, 8.41, 8.48], [3.767, 6.248, 10.834], [4.281, 7.8, 10.951], [3.228, 2.351, 9.774], [2.573, 0.771, 5.884], [4.541, 2.48, 7.019], [5.128, 10.182, 6.049], [5.936, 8.097, 11.216], [0.413, 4.219, 12.648], [9.143, 9.425, 13.219], [9.877, 0.354, 13.493], [7.227, 4.493, 9.862], [6.957, 4.148, 13.463], [2.698, -0.172, 15.447], [3.049, 3.751, 10.529], [1.837, 5.072, 12.447], [2.347, 10.496, 7.32], [1.447, 5.356, 17.987], [4.578, 6.407, 7.799], [9.997, 4.753, 9.804], [10.404, 3.873, 11.084], [6.165, 4.908, 11.004], [7.695, 2.985, 10.124], [7.896, 7.128, 7.967], [5.435, 1.147, 6.731], [3.135, 2.264, 6.223], [9.962, 4.317, 7.011], [10.299, 8.462, 12.711], [4.354, 2.448, 8.625], [2.32, 7.533, 7.709], [6.473, 6.124, 6.04], [8.878, 5.3, 6.287], [1.109, 0.936, 5.203], [4.073, 8.44, 9.448], [0.96, 6.769, 8.184], [9.624, 3.639, 8.458], [4.681, 8.892, 6.934], [5.628, 5.337, 7.191], [1.858, 1.949, 9.016], [3.78, 10.468, 5.125], [7.984, 9.892, 12.102], [4.214, -0.075, 16.036], [0.745, 10.214, 9.676], [6.239, 5.169, 21.516], [7.494, 1.667, 23.098], [8.433, 1.712, 19.451], [3.268, 1.641, 19.577], [8.962, 5.171, 21.703], [6.24, 1.667, 21.516], [6.202, -0.082, 23.473], [7.955, 8.348, 16.296], [6.2, 6.924, 23.472], [8.189, 8.865, 14.394], [8.25, 2.091, 14.982], [2.492, 8.846, 14.834], [0.947, 3.419, 23.464], [10.078, 6.919, 21.991], [2.213, 0.882, 14.256], [9.16, 6.958, 19.828], [9.74, 3.555, 19.917], [2.863, 8.642, 19.481], [5.366, -0.253, 17.845], [7.496, 8.666, 23.098], [1.296, 8.493, 18.104], [3.714, 1.67, 21.712], [6.242, 8.664, 21.514], [10.077, 3.419, 21.99], [0.948, -0.082, 23.465], [6.973, -0.121, 16.406], [8.964, 8.668, 21.704], [4.375, 3.481, 19.978], [4.436, -0.193, 19.847], [4.826, 6.922, 22.002], [9.33, 4.94, 17.856], [8.644, 6.917, 23.521], [3.389, 3.419, 23.524], [2.139, 6.882, 19.932], [6.201, 3.421, 23.473], [10.795, 3.155, 16.077], [8.641, 3.419, 23.516], [2.239, 8.668, 23.098], [2.065, 3.174, 19.08], [0.947, 6.919, 23.465], [9.178, 8.877, 17.943], [7.233, 3.298, 19.758], [5.352, 6.828, 17.877], [10.16, 1.689, 18.384], [10.868, 3.586, 18.013], [0.99, 5.163, 21.508], [4.644, 6.843, 19.827], [2.24, 5.167, 23.096], [7.496, 5.169, 23.097], [1.52, 0.365, 16.488], [7.116, 0.16, 19.224], [4.13, 8.557, 17.875], [10.077, -0.08, 21.992], [3.712, 8.672, 21.712], [3.388, -0.08, 23.527], [3.713, 5.171, 21.71], [0.987, 1.667, 21.51], [8.643, -0.082, 23.519], [4.828, -0.08, 22.003], [9.59, -0.165, 19.939], [8.291, 5.025, 19.578], [10.776, -0.227, 18.026], [8.093, 8.912, 19.672], [4.828, 3.421, 22.001], [4.652, 1.677, 18.068], [0.362, 1.513, 14.958], [6.731, 8.334, 18.288], [0.989, 8.664, 21.51], [8.96, 1.668, 21.704], [2.241, 1.668, 23.096], [3.386, 6.919, 23.525], [2.969, 5.162, 19.402], [9.511, 0.37, 16.295], [6.785, 5.41, 18.257], [8.261, 2.181, 12.674], [5.704, 3.511, 18.314], [8.483, 4.663, 15.388], [10.506, 6.876, 17.996], [8.651, 1.098, 9.32], [0.846, 7.058, 14.302], [1.964, 0.115, 19.264], [9.497, 7.043, 16.085], [5.731, 2.47, 11.878], [4.216, 5.106, 17.768], [9.988, 5.166, 13.518], [7.646, 2.162, 17.498], [4.974, 8.725, 14.214], [6.263, 7.297, 15.999], [1.696, 10.078, 12.122]]}, "run_times": ["melt and quench of 2 cells with the learned potential PET-MAD, 64 runs (161 atoms): 3,834 to 8,552 s each on 4 vCPUs (AMD EPYC).", "r²SCAN relaxation, 128 runs (161 atoms): 103 to 1,333 s each on 16 vCPUs (AMD EPYC, Intel Xeon).", "HSE06 single point, 4 runs (161 atoms): 414 to 574 s each on 16 vCPUs (AMD EPYC)."]}